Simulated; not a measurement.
{"series": "The ions of Ir(thd)(CO)ₙ, in the gas", "what_changes": "the number of CO ligands, n", "about": "These values are gathered from the members' own records, and the series may have further members that aren't given here. A pair of members is compared in the methods that have both. The methods disagree on it if two put it in opposite orders, each by more than any stated margin, and it's otherwise too close to tell if one is within that margin. Signs are counted likewise. A percentage is null where the mean size is within the margin. Agreement between methods doesn't show that they're right.", "quantities": [{"quantity": "the vertical ionisation energy, in eV", "methods_and_checks": ["Single points in PySCF, in a triple-zeta basis with diffuse functions (quadruple zeta for CCSD(T)), on ωB97X-D3(BJ) structures, with a shared spin–orbit shift and, unless the value is vertical, zero-point energy. A member may never have been made. The check that follows covers only the members that are marked as within it. On 24 measured vertical ionisation energies of transition metals' compounds (d⁰ and d¹⁰ halides and oxides, metallocenes and two carbonyls), ωB97M-V is off by a mean of 0.22 eV (2.3%), which passes the limit of 5% that was set beforehand, as do its trends."], "members": [{"member": "Ir(thd)", "ωB97M-V": 6.6, "PBE0-D3(BJ)": 6.61, "r²SCAN-D4": 6.68, "B2GP-PLYP-D3(BJ)": 6.79}, {"member": "Ir(thd)(CO)", "ωB97M-V": 7.36, "PBE0-D3(BJ)": 7.34, "r²SCAN-D4": 7.36, "B2GP-PLYP-D3(BJ)": 7.58}, {"member": "Ir(thd)(CO)2", "ωB97M-V": 8.05, "PBE0-D3(BJ)": 8.07, "r²SCAN-D4": 7.98, "B2GP-PLYP-D3(BJ)": 8.36}], "agreement": {"margin": 0.05, "all methods": {"on_each_member's_sign": {"agree": 3, "disagree": 0}, "on_each_pair's_order": {"agree": 3, "disagree": 0}}, "PBE0-D3(BJ) against ωB97M-V": {"on_each_member's_sign": {"agree": 3, "disagree": 0}, "on_each_pair's_order": {"agree": 3, "disagree": 0}, "mean_difference": 0.00333, "mean_absolute_difference_as_percent_of_the_mean_size": 0.2, "mean_absolute_difference_in_changes_between_members_as_percent_of_their_mean_size": 2.8}, "r²SCAN-D4 against ωB97M-V": {"on_each_member's_sign": {"agree": 3, "disagree": 0}, "on_each_pair's_order": {"agree": 3, "disagree": 0}, "mean_difference": 0.00333, "mean_absolute_difference_as_percent_of_the_mean_size": 0.7, "mean_absolute_difference_in_changes_between_members_as_percent_of_their_mean_size": 10.3}, "B2GP-PLYP-D3(BJ) against ωB97M-V": {"on_each_member's_sign": {"agree": 3, "disagree": 0}, "on_each_pair's_order": {"agree": 3, "disagree": 0}, "mean_difference": 0.24, "mean_absolute_difference_as_percent_of_the_mean_size": 3.3, "mean_absolute_difference_in_changes_between_members_as_percent_of_their_mean_size": 8.3}}}, {"quantity": "the adiabatic ionisation energy, in eV", "methods_and_checks": ["Single points in PySCF, in a triple-zeta basis with diffuse functions (quadruple zeta for CCSD(T)), on ωB97X-D3(BJ) structures, with a shared spin–orbit shift and, unless the value is vertical, zero-point energy. A member may never have been made. Each ion has the lowest form that any start reached. Other isomers weren't searched for, and may lie lower. The check that follows covers only the members that are marked as within it. On 23 measured adiabatic ionisation energies of transition metals' compounds (small oxides, carbonyls, Cp compounds and three monofluorides), ωB97M-V is off by a mean of 0.22 eV (2.9%), which passes the limit of 5% that was set beforehand, as do its trends."], "members": [{"member": "Ir(thd)", "ωB97M-V": 6.58, "PBE0-D3(BJ)": 6.59, "r²SCAN-D4": 6.66, "B2GP-PLYP-D3(BJ)": 6.76}, {"member": "Ir(thd)(CO)", "ωB97M-V": 7.19, "PBE0-D3(BJ)": 7.24, "r²SCAN-D4": 7.3, "B2GP-PLYP-D3(BJ)": 7.48}, {"member": "Ir(thd)(CO)2", "ωB97M-V": 7.8, "PBE0-D3(BJ)": 7.91, "r²SCAN-D4": 7.99, "B2GP-PLYP-D3(BJ)": 8.21}], "agreement": {"margin": 0.05, "all methods": {"on_each_member's_sign": {"agree": 3, "disagree": 0}, "on_each_pair's_order": {"agree": 3, "disagree": 0}}, "PBE0-D3(BJ) against ωB97M-V": {"on_each_member's_sign": {"agree": 3, "disagree": 0}, "on_each_pair's_order": {"agree": 3, "disagree": 0}, "mean_difference": 0.0567, "mean_absolute_difference_as_percent_of_the_mean_size": 0.8, "mean_absolute_difference_in_changes_between_members_as_percent_of_their_mean_size": 8.2}, "r²SCAN-D4 against ωB97M-V": {"on_each_member's_sign": {"agree": 3, "disagree": 0}, "on_each_pair's_order": {"agree": 3, "disagree": 0}, "mean_difference": 0.127, "mean_absolute_difference_as_percent_of_the_mean_size": 1.8, "mean_absolute_difference_in_changes_between_members_as_percent_of_their_mean_size": 9.0}, "B2GP-PLYP-D3(BJ) against ωB97M-V": {"on_each_member's_sign": {"agree": 3, "disagree": 0}, "on_each_pair's_order": {"agree": 3, "disagree": 0}, "mean_difference": 0.293, "mean_absolute_difference_as_percent_of_the_mean_size": 4.1, "mean_absolute_difference_in_changes_between_members_as_percent_of_their_mean_size": 18.9}}}, {"quantity": "the adiabatic electron affinity, in eV", "methods_and_checks": ["Single points in PySCF, in a triple-zeta basis with diffuse functions (quadruple zeta for CCSD(T)), on ωB97X-D3(BJ) structures, with a shared spin–orbit shift and, unless the value is vertical, zero-point energy. A member may never have been made. Each ion has the lowest form that any start reached. Other isomers weren't searched for, and may lie lower. The check that follows covers only the members that are marked as within it. On 36 measured adiabatic electron affinities of transition metals' compounds (mostly oxides and carbonyls, with only two halides), ωB97M-V is off by a mean of 0.20 eV (9.8%), which passes the limit of 12% that was set beforehand, as do its trends."], "members": [{"member": "Ir(thd)", "note": "The methods disagree on the spin of Ir(thd)⁻: the quartet is lower in ωB97M-V, by up to 0.06 eV. The relaxed Ir(thd)⁻ is taken as the doublet in every method. In the reference determinant of B2GP-PLYP-D3(BJ), Ir(thd)⁻ is a mixture of spins (⟨S²⟩ is 1.05, against 0.75 for a pure doublet), which makes B2GP-PLYP-D3(BJ) less sure.", "ωB97M-V": 0.62, "PBE0-D3(BJ)": 0.64, "r²SCAN-D4": 0.79, "B2GP-PLYP-D3(BJ)": 0.59}, {"member": "Ir(thd)(CO)", "ωB97M-V": 1.63, "PBE0-D3(BJ)": 1.62, "r²SCAN-D4": 1.73, "B2GP-PLYP-D3(BJ)": 1.78}, {"member": "Ir(thd)(CO)2", "ωB97M-V": 0.6, "PBE0-D3(BJ)": 0.75, "r²SCAN-D4": 0.91, "B2GP-PLYP-D3(BJ)": 0.64}], "agreement": {"margin": 0.05, "all methods": {"on_each_member's_sign": {"agree": 3, "disagree": 0}, "on_each_pair's_order": {"agree": 2, "disagree": 0, "too_close_to_tell": 1}}, "PBE0-D3(BJ) against ωB97M-V": {"on_each_member's_sign": {"agree": 3, "disagree": 0}, "on_each_pair's_order": {"agree": 2, "disagree": 0, "too_close_to_tell": 1}, "mean_difference": 0.0533, "mean_absolute_difference_as_percent_of_the_mean_size": 6.3, "mean_absolute_difference_in_changes_between_members_as_percent_of_their_mean_size": 15.5}, "r²SCAN-D4 against ωB97M-V": {"on_each_member's_sign": {"agree": 3, "disagree": 0}, "on_each_pair's_order": {"agree": 2, "disagree": 0, "too_close_to_tell": 1}, "mean_difference": 0.193, "mean_absolute_difference_as_percent_of_the_mean_size": 20.4, "mean_absolute_difference_in_changes_between_members_as_percent_of_their_mean_size": 20.4}, "B2GP-PLYP-D3(BJ) against ωB97M-V": {"on_each_member's_sign": {"agree": 3, "disagree": 0}, "on_each_pair's_order": {"agree": 2, "disagree": 0, "too_close_to_tell": 1}, "mean_difference": 0.0533, "mean_absolute_difference_as_percent_of_the_mean_size": 7.7, "mean_absolute_difference_in_changes_between_members_as_percent_of_their_mean_size": 17.5}}}, {"quantity": "the peak of the total cross section for ionisation by electrons, in Å²", "methods_and_checks": ["The binary-encounter-Bethe (BEB) model, on PySCF's Hartree–Fock orbitals with its threshold moved to DFT's ionisation energy, or on G₀W₀'s levels from ωB97X-D3(BJ). Both have core potentials beyond Ne. On 1 measured peak cross section of a transition metal's compound, BEB on Hartree–Fock's levels is off by 0.30 Å² (2.0%), but that is too few to judge."], "members": [{"member": "Ir(thd)", "BEB on Hartree–Fock's levels": 36.3, "BEB on G₀W₀'s levels": 43.0}, {"member": "Ir(thd)(CO)", "BEB on Hartree–Fock's levels": 37.2, "BEB on G₀W₀'s levels": 43.8}, {"member": "Ir(thd)(CO)2", "BEB on Hartree–Fock's levels": 38.6, "BEB on G₀W₀'s levels": 45.4}], "agreement": {"BEB on G₀W₀'s levels against BEB on Hartree–Fock's levels": {"on_each_member's_sign": {"agree": 3, "disagree": 0}, "on_each_pair's_order": {"agree": 3, "disagree": 0}, "mean_difference": 6.7, "mean_absolute_difference_as_percent_of_the_mean_size": 17.9, "mean_absolute_difference_in_changes_between_members_as_percent_of_their_mean_size": 8.7}}}, {"quantity": "the mean static electronic polarisability, in Å³", "methods_and_checks": ["ωB97M-V without its VV10 term, in PySCF, with all electrons in x2c-TZVPPall and diffuse functions. The polarisability is the electronic part alone, from the dipole in small static fields. The check that follows covers only the members that are marked as within it. On 16 measured polarisabilities (of hydrides, halides, three metallocenes and OsO4), ωB97M-V is off by a mean of 0.31 Å³ (3.6%), which passes the limit of 6% that was set beforehand, as do its trends."], "members": [{"member": "Ir(thd)", "ωB97M-V": 28.3}, {"member": "Ir(thd)(CO)", "ωB97M-V": 30.0}, {"member": "Ir(thd)(CO)2", "ωB97M-V": 31.6}]}]}